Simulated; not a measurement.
{"formula": "Cu2SiS3", "space_group": "Cmc2_1", "property": "point defect", "of": {"defect": "interstitial H"}, "method": {"name": "r²SCAN supercell at one k-point, searched from several starting structures in PBEsol, corrected for its size, and set against HSE06's band edges, with the energies of the states that are stable or nearly so from a larger supercell of 144 atoms", "program": "VASP 6.6.1, with our DFT code for the band edges and the permittivity, and pydefect 0.10.1 for the correction", "known_error": "Hydrogen's levels were 0.07 eV from measured ones on average in eight semiconductors; formation energies were 0.5 eV off for Schottky and Frenkel pairs, nearly all in halides, and a like calculation of neutral oxygen vacancies was 0.8 eV off; those tests had no larger supercell."}, "notes": ["Charges from +1 to −1 were calculated, in a supercell of 72 atoms whose images lie 10.9 Å apart. There, at one mean-value k-point, away from Γ, VASP relaxed 28 defect structures with PBEsol, and then, with r²SCAN, the best at each charge that the defect held. A relaxation stops, often at its first step in the second functional, once it is predicted to gain under 4 meV more in the first or 8 meV in the second, and that gain is counted. One that runs out of steps may have up to 50 meV left. The size correction (after Kumagai and Oba) uses a static permittivity of 9.0 to 10.6 by axis.", "H₂ is taken as no richer than at 1000 K and 1 bar, and all else is at 0 K. Steam and hydrogen's other gaseous compounds are counted only as solids at 0 K, so in a crystal that hydrogen reduces easily the true formation energy is higher.", "Only its likeliest places were calculated, so a lower one may have been missed. Only the nearest neighbours are listed, so longer bonds may be left out.", "The remaining notes are on the crystal's structure and ground state.", "r²SCAN puts Cu's and Ag's filled d levels too high, so such a compound's gap is typically 0.6 to 1.1 eV too narrow, and can close."], "caution": "Some of these results are doubtful; see the notes after them.", "values": {"host_band_gap_eV": 2.39, "stable_charges": [1, -1], "transition_levels": [{"charges": "+1/-1", "above_valence_band_eV": 0.93, "below_conduction_band_eV": 1.46}], "formation_energy_with_fermi_level_at_valence_band_top_eV": {"+1": 0.93, "-1": 2.78}, "formation_energy_with_fermi_level_in_mid_gap_eV": 1.59, "growth_for_these_energies": {"favours_the_defect": "most", "chemical_potentials_from_elements_at_0_K_eV": {"H": -0.71}, "in_equilibrium_with": ["H₂ gas at 1000 K and 1 bar"]}}, "structure": {"cell": {"a": 10.912, "b": 6.351, "c": 6.043}, "sites": [["Cu", "8b", 0.1614, 0.1638, 0], ["Si", "4a", 0, 0.3309, 0.471], ["S", "4a", 0, 0.3448, 0.8429], ["S", "8b", 0.1616, 0.177, 0.375]], "relaxed_in": "r²SCAN", "starting_structure": "a calculated one from the Materials Project"}, "ground_state": {"method": "r²SCAN", "program": "our DFT code", "energy_above_hull_meV_per_atom": 8, "magnetic_order": "none"}, "notes_on_the_results": {"notes": ["Aligned by the mean electrostatic potential, HSE06's valence-band top lies 0.74 eV below r²SCAN's, and its conduction-band bottom 0.09 eV above r²SCAN's, whose gap is 1.55 eV with the supercell's settings. Unless it is said below, a deep level stays put while those edges move, so its depth changes by that edge's shift.", "With r²SCAN, VASP also relaxed the states that are stable or nearly so in a larger supercell, of 144 atoms whose images lie 14.0 Å apart, and corrected them likewise. That changed their energies by −0.04 eV at +1, +0.03 eV at 0 and −0.01 eV at −1. The results include those changes, while the structures and any other state's energy are the first cell's. Counting from the valence-band top, the first cell alone gave (+1/−1) at 0.91 eV.", "The level (+1/−1) takes more than one electron at once (negative U), and there the charge 0 lies 0.55 eV higher with its hole self-trapped (and its self-interaction taken out).", "At a charge of +1, it has 1 S at 1.39 Å, and one Cu atom has moved 0.8 Å away from it. At a charge of −1, it has 1 Si at 1.50 Å.", "These further numbers aren't settled. The distortion that traps the hole costs 0.39 eV, so that its light would peak at 1.63 eV.", "With the Fermi level at the valence-band top, the formation energy is 2.41 eV at a charge of 0. By these runs that charge is never stable.", "Another form of this crystal is 2 meV per atom lower, so this one may be unstable to a distortion that this supercell can't hold."]}, "run_times": {"this_property": ["Our DFT code, r²SCAN single point (12 atoms, 48 k-points): 7 s on 4 vCPUs (AMD EPYC).", "Our DFT code, HSE06 single point with band energies (12 atoms, 60 k-points, bands at 7 k-points): 1.8 min on 16 vCPUs (AMD EPYC).", "Our DFT code, r²SCAN single point with band energies (12 atoms, 90 k-points, bands at 4 k-points): 15 s on 4 vCPUs (AMD EPYC).", "Our DFT code, r²SCAN DFPT Γ-point phonons, permittivity and Born charges with their ground state (12 atoms, 72 k-points, further k-points of its own for the field's response): 42 s on 16 vCPUs (AMD EPYC).", "pydefect, finite-size charge corrections, 36 runs: 2 to 6 s each on 4 vCPUs, summing to 95 s.", "Its runs, timed or not, include those on the perfect crystal, and any on an element, but not those behind its hull of competing phases."]}}